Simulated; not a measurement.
{"formula": "Sr2CuAuP2", "space_group": "P-6m2", "property": "optical response and colour of a metal", "method": {"name": "r²SCAN", "program": "dft", "known_error": "In our tests on 21 metals, its reflectance near 633 nm missed the measured one by 4 percentage points in the median, but by 19 to 28 in copper, TiN and AuAl₂, and in an earlier test by 38 in VN."}, "notes": ["The spectrum is that of independent particles, without local fields or spin–orbit coupling. The free electrons' damping isn't calculated, but taken as 0.1 eV. The transitions between bands are smeared by 0.1 eV, and their lifetimes, which would smooth peaks and dips, are left out.", "A reflectance is a flat surface's at normal incidence, and the colour is that of its mirror reflection in daylight. They and ε are means over polarisations. The film is free-standing and has that mean ε, and the sunlight is AM1.5G. The sphere is far smaller than the wavelength, and a value for a range is a mean over photon energy."], "caution": "Some of these results are doubtful; see the notes after them.", "structure": {"cell": {"a": 4.235, "c": 8.511}, "sites": [["Sr", "2g", 0, 0, 0.2459], ["Cu", "1c", "1/3", "2/3", 0], ["Au", "1f", "2/3", "1/3", 0.5], ["P", "1d", "1/3", "2/3", 0.5], ["P", "1e", "2/3", "1/3", 0]], "relaxed_in": "r²SCAN", "starting_structure": "a calculated one from the Open Quantum Materials Database"}, "values": {"unscreened_plasma_energy_of_free_electrons_eV": null, "polarisation_of_plasmon_and_onset": "none, as they are those of the mean ε", "lowest_plasmon_eV": null, "interband_onset_eV": null, "reflectance_percent": {"450 nm": 45, "550 nm": 45, "633 nm": 42, "650 nm": 40}, "permittivity_at_633_nm": {"ε1": 20, "ε2": 7.2}, "interband_ε2": {"0.5 eV": 8.0, "0.75 eV": 3.0, "1 eV": 2.9, "1.25 eV": 2.7, "1.5 eV": 2.5, "2 eV": 9.2, "3 eV": 9.8, "5 eV": 6.4}, "colour_CIELAB": {"L*": 73, "a*": -1, "b*": 1, "C*": 1}, "sunlight_absorbed_by_an_opaque_piece_percent": 63, "daylight_through_a_10_nm_film_percent": 26, "width_of_hyperbolic_range_eV": 0.0, "absorption_of_a_small_sphere_in_water_um2_per_um3": {"400 to 700 nm": 10, "700 to 1350 nm": 1.4}, "mean_interband_ε2_from_800_to_2500_nm": 3.3}, "ground_state": {"method": "r²SCAN", "program": "dft", "energy_above_hull_meV_per_atom": 21, "magnetic_order": "none"}, "notes_on_the_results": {"notes": ["In this method it is a semimetal, whose few free carriers depend on how the Fermi level is smeared. Their plasma energy comes out about 1.1 eV (1.4 across c and 0.4 along c), which is too rough to count as a value, and the plasmon gets none either.", "Up to 8 eV, the mean ε₂ of the transitions between bands has local peaks of 17 at 2.3 eV and 7.2 at 6.0 eV. It is already over 1 at 0.3 eV, the lowest energy that is looked at, so no onset is given.", "At 633 nm, depending on the polarisation, it reflects 44% across c and 38% along c, a contrast of 6 points.", "The absorption of a small sphere of it in water has no strong, clear peak between 0.5 and 5 eV, but rises to 57 μm² per μm³ by 5 eV. The sphere's plasmon needs ε₁ near −3.5 and a small ε₂.", "From 6.16 eV to 8 eV, the highest that is looked at, ε₁ is negative for one polarisation and positive for another, and that is the widest of several such stretches. But to count as hyperbolic it has to be larger in size than ε₂ in both, and no such range is 0.05 eV wide. Within that stretch it comes nearest at 7.16 eV, where ε is −0.67 + 4.0i across c and 0.68 + 4.1i along c."]}, "run_times": {"this_property": ["r²SCAN single point with independent-particle optics (6 atoms, 500 k-points, 83 bands, k·p interpolation between the k-points): 61 s on 4 vCPUs (AMD EPYC)."]}}